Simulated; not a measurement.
{"formula": "MnVSe4", "space_group": "P2/m", "property": "band gap", "method": {"name": "HSE06, without phonons or spin–orbit coupling", "program": "dft", "known_error": "In our tests HSE06 left no gap in two magnets that are measured to have one of about 1 eV or more."}, "notes": ["The calculation keeps the crystal's symmetry, so it could miss a gap that needs orbitals or charges to order, or atoms to pair.", "The remaining notes are on the crystal's structure and ground state.", "Without a U, r²SCAN+rVV10 can turn an insulating sulfide or selenide with moments into a metal, as r²SCAN did GaV₄S₈ in our tests, though most such metals had no gap in HSE06 either.", "r²SCAN+rVV10 can give a metal moments that are too large, or that the real one lacks, and can choose the wrong order."], "caution": "The crystal's structure or ground state is in some doubt; see the notes after the results.", "structure": {"cell": {"a": 6.163, "b": 3.464, "c": 5.835, "beta": 89.46}, "sites": [["Mn", "1a", 0, 0, 0], ["V", "1e", 0.5, 0.5, 0], ["Se", "2m", 0.3321, 0, 0.7495], ["Se", "2n", 0.1632, 0.5, 0.2455]], "relaxed_in": "r²SCAN+rVV10", "starting_structure": "a calculated one from the Alexandria database"}, "values": {"band_gap_eV": 0.0}, "ground_state": {"method": "r²SCAN+rVV10", "program": "dft", "energy_above_hull_meV_per_atom": 8, "band_gap_eV": 0.0, "magnetic_order": "ferromagnetic", "kind_of_order_is_decided_in_this_method": false}, "notes_on_the_results": {"notes": ["Neither spin has a gap at the Fermi level in HSE06.", "The remaining notes are on the crystal's structure and ground state.", "The crystal's relaxation moved far from the starting structure.", "The magnetic order is undecided, since the lowest states are too close to rank with confidence."]}, "run_times": {"this_property": ["HSE06 single point with band energies, 2 runs (6 atoms, 128 k-points, bands at 6 k-points, spin-polarised): 73 to 77 s each on 16 vCPUs (AMD EPYC).", "PBEsol+U single point, 6 runs (6 atoms, 45 k-points, spin-polarised): 7 to 11 s each on 4 vCPUs (AMD EPYC), summing to 54 s.", "PBEsol+U search for the lowest filling of the orbitals (6 atoms, 45 k-points, spin-polarised, light settings): 99 s on 4 vCPUs (AMD EPYC).", "Together these used 50 vCPU-minutes."]}}